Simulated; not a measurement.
{"formula": "Y2Pd4GaGe3", "space_group": "P-4m2", "property": "orbital make-up of the electronic states", "method": {"name": "r²SCAN, with Löwdin's projections of the states", "program": "our DFT code", "known_error": "In our tests on 61 crystals, our DFT code and VASP agreed within 0.05 eV on a centre and 1 point on a share nine times in ten, but another choice of orbitals often changes a share by 10 to 60% of itself, and typically moves a centre by 0.1 eV, or by 0.3 for an early metal's d and 0.7 for a metal's p."}, "notes": ["Our DFT code projects the states on free atoms' orbitals, made orthogonal by Löwdin's method, and our own script averages over energy, so counts and shares are approximate.", "A shell's centre is the mean energy of the middle 80% of its filled states, over all its element's atoms, and its marks are the means around their 10% and 90% points. Its count includes its share of the bonds, so a formally empty shell has one too.", "Energies are from the Fermi level, and states are counted down to −12 eV, or −17 for Y 4d, Ga 4s, Ga 4p, Ge 4s and Ge 4p. A shell may have gaps between its marks, so its centre is a mean and needn't be a level. Weight in a distant band can pull a mark far out, and the centre too.", "Densities of states are of both spins, and are converged to about 5%, except beside narrow peaks and in dips. Those at the Fermi level are averaged over about 0.1 eV, so beside a steep edge they take in its tail.", "The rest of the states lies in shells that aren't named, such as most elements' outer s, or in no orbital, as between the atoms. Most metals' empty p shells aren't projected on, so their neighbours' counts and shares take in part of that weight.", "The d shell of Y is wide enough to take in part of the neighbours' states, so its weight in the filled states and at the Fermi level can be too high."], "structure": {"cell": {"a": 4.19, "c": 10.372}, "sites": [["Y", "2g", 0, 0.5, 0.2491], ["Pd", "1a", 0, 0, 0], ["Pd", "1b", 0.5, 0.5, 0], ["Pd", "2g", 0, 0.5, 0.6329], ["Ga", "1c", 0.5, 0.5, 0.5], ["Ge", "1d", 0, 0, 0.5], ["Ge", "2g", 0, 0.5, 0.8661]], "relaxed_in": "r²SCAN", "starting_structure": "a calculated one from the Alexandria database"}, "values": {"filled_shells": {"Y 4d": {"electrons_per_atom": 2.0, "centre_eV": -2.43, "lower_mark_eV": -7.4, "upper_mark_eV": -0.3}, "Pd 4d": {"electrons_per_atom": 9.2, "centre_eV": -3.8, "lower_mark_eV": -5.4, "upper_mark_eV": -2.1}, "Ga 4s": {"electrons_per_atom": 1.1, "centre_eV": -6.89, "lower_mark_eV": -9.7, "upper_mark_eV": -1.9}, "Ga 4p": {"electrons_per_atom": 2.2, "centre_eV": -3.38, "lower_mark_eV": -8.4, "upper_mark_eV": -0.6}, "Ge 4s": {"electrons_per_atom": 1.4, "centre_eV": -9.22, "lower_mark_eV": -10.5, "upper_mark_eV": -3.4}, "Ge 4p": {"electrons_per_atom": 2.9, "centre_eV": -3.42, "lower_mark_eV": -5.8, "upper_mark_eV": -0.6}}, "states_at_the_fermi_level_per_eV_per_atom": 0.49, "mean_states_per_eV_per_atom_in_ranges_from_the_fermi_level": {"−1.5 to 0 eV": 0.51, "−0.3 to 0 eV": 0.46, "0 to 0.3 eV": 0.47, "0 to 1.5 eV": 0.38}, "shares_at_the_fermi_level_percent": {"Y 4d": 31, "Ge 4p": 28, "Pd 4d": 25, "Ga 4p": 7, "Ge 4s": 2, "Ga 4s": 1, "the rest": 6}, "states_at_the_fermi_level_per_eV_per_atom_of_its_element": {"Y 4d": 0.75, "Pd 4d": 0.3, "Ga 4s": 0.04, "Ga 4p": 0.36, "Ge 4s": 0.03, "Ge 4p": 0.46}}, "ground_state": {"method": "r²SCAN", "program": "our DFT code", "energy_above_hull_meV_per_atom": 28, "magnetic_order": "none"}, "notes_on_the_results": {"notes": ["Within 1.5 eV of the Fermi level the density of states, per eV and atom and averaged over about 0.1 eV, is highest (0.63) at −0.45 eV. Within 1.5 eV of the Fermi level it is lowest (0.28) at the upper end of that range."]}, "run_times": {"this_property": ["Our DFT code, r²SCAN single point with density of states (10 atoms, 324 k-points, 1,792-point k-mesh for the density of states): 30 s on 16 vCPUs (AMD EPYC)."]}}